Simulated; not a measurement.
{"formula": "Ta4Nb4Ru", "space_group": "I4/mmm", "property": "electron–phonon coupling and superconductivity", "method": {"name": "Harmonic phonons and their coupling to the electrons by linear response in PBEsol, with spin–orbit coupling, and then the isotropic Eliashberg equations, with an assumed μ* of 0.13, the conventional value (arXiv:cond-mat/9604124), which we take at the phonons' root mean square energy", "program": "dft", "known_error": "In our tests on 11 heavy superconductors it gave 0.4 to 3.4 times the measured transition temperatures, and typically 0.8 times."}, "notes": ["The mesh of phonons stands for a supercell 17 Å wide. The electrons' smearing of 0.4 eV, with which the phonons were calculated, can hide a weak charge-density wave. For the sums over the Fermi surface, the phonons and their coupling were interpolated onto a much denser mesh.", "Our own script gets the gap at 0 K, which is Δ and not 2Δ, from the isotropic transition by Mitrović's fit, the coherence length from that gap, and the penetration depth from λ and the plasma energy, as means over directions for a crystal without defects.", "It's in PBEsol since we don't run r²SCAN's linear response with spin–orbit coupling."], "caution": "Some of these results are doubtful; see the notes after them.", "structure": {"cell": {"a": 9.813, "c": 3.249}, "sites": [["Ta", "8h", 0.3378, 0.3378, 0], ["Nb", "8i", 0.3323, 0, 0], ["Ru", "2a", 0, 0, 0]], "relaxed_in": "r²SCAN", "starting_structure": "a calculated one from the Alexandria database"}, "values": {"electron_phonon_coupling_lambda": 0.61, "lambda_by_the_element_that_moves": {"Ta": 0.28, "Nb": 0.27, "Ru": 0.06}, "three_lowest_branches_share_of_lambda_percent": 19, "most_strongly_coupled_share_of_the_zone_that_gives_half_of_lambda_percent": 44, "superconducting_temperature_K": 2.9, "superconducting_temperature_at_other_mu_star_K": {"0.10": 4.2, "0.16": 1.8}, "superconducting_temperature_anisotropic_K": 3.0, "superconducting_temperature_by_mcmillans_formula_K": 3.2, "superconducting_temperature_by_allen_and_dynes_formula_K": 3.3, "superconducting_gap_meV": 0.44, "gap_spread_percent": 37, "london_penetration_depth_nm": 45, "coherence_length_nm": 140, "sommerfeld_coefficient_with_phonon_enhancement_mJ_per_K2_per_mol_of_formula_units": 33, "states_of_both_spins_at_fermi_level_per_eV_per_atom": 0.96, "plasma_energy_eV": 5.6, "root_mean_square_fermi_speed_1e6_m_per_s": 0.46, "coupling_weighted_logarithmic_mean_phonon_energy_meV": 16, "coupling_weighted_root_mean_square_phonon_energy_meV": 19, "lambda_times_mean_square_phonon_energy_meV2": 220, "phonon_energy_below_which_half_of_lambda_lies_meV": 18, "highest_phonon_energy_meV": 29}, "ground_state": {"method": "r²SCAN", "program": "dft", "energy_above_hull_meV_per_atom": 0, "magnetic_order": "none"}, "notes_on_the_results": {"notes": ["The values aren't for the structure given, but for the one to which it relaxes again in PBEsol without spin–orbit coupling, where its volume is 2.3% smaller.", "The anisotropic transition temperature is from equations that let the gap vary over the Fermi surface, and follow the density of states away from the Fermi level. At a quarter of that temperature, the middle 90% of the states at the Fermi level have gaps of 0.36 to 0.53 meV, a spread of 37% of their mean.", "With an eighth of the points on the mesh for the Fermi surface, λ comes out within 1%, and the transition within 0.1 K. The full mesh's density of states is within 3% of the converged one. The phonons' own mesh wasn't refined."]}, "run_times": {"this_property": ["PBEsol single point, 2 runs (9 atoms): 8 s (81 k-points) and 18 s (648 k-points) on 4 vCPUs (Intel Xeon).", "PBEsol relaxation (9 atoms, 375 k-points, 6 steps): 21 s on 4 vCPUs (Intel Xeon).", "PBEsol+SOC DFPT electron–phonon coupling with its ground state, Boltzmann resistivity and Eliashberg equations (9 atoms, 192 k-points, 24-point q-mesh, 3,000-point fine k- and q-mesh): 77 min on 60 vCPUs (Intel Xeon).", "Together these used 77 vCPU-hours."]}}